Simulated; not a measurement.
{"formula": "Ca2Cu(PO4)2", "space_group": "C2/m", "property": "electric field gradients and quadrupole couplings", "method": {"name": "r²SCAN+U (U = 3 eV on Cu)", "program": "dft", "known_error": "In our tests on 74 crystals, none a known magnet or with a U, 83 quadrupole couplings lay typically 10% from the measured ones, but small ones can be far off, and in four salts with nearly degenerate d orbitals Fe's Mössbauer splittings were mostly 1.6 to 3 times too large."}, "notes": ["The gradients are for atoms at rest. Vzz is the tensor's principal value of largest size. A coupling is the size of eQVzz/h, for the isotope's tabulated quadrupole moment Q (Stone, IAEA, INDC(NDS)-0833, 2021). A site's number counts its element's sites in the structure's order.", "The gradients are those of the magnetic state, whose order, uneven filling of the orbitals or slight distortion can give a site a gradient or an asymmetry that the structure's symmetry forbids. Where it makes a site's atoms differ, the largest is given. An NQR line leaves out the hyperfine field of that order, which would split it.", "The remaining notes are on the crystal's structure and ground state.", "In our tests on ten oxides and oxychlorides of divalent Cu, the gap in r²SCAN with a U missed measured ones by 0.4 eV on average, and was from 1.0 too narrow to 0.4 too wide.", "r²SCAN+U can choose the wrong magnetic order, or give one to a crystal that really has none."], "caution": "Some of these results are doubtful; see the notes after them.", "structure": {"cell": {"a": 11.065, "b": 5.04, "c": 6.31, "beta": 108.67}, "sites": [["Ca", "4i", 0.3336, 0, 0.2768], ["Cu", "2a", 0, 0, 0], ["P", "4i", 0.3476, 0, 0.7801], ["O", "4i", 0.2118, 0, 0.6175], ["O", "4i", 0.4468, 0, 0.6608], ["O", "8j", 0.1374, 0.2543, 0.0628]], "relaxed_in": "r²SCAN+U (U = 3 eV on Cu)", "starting_structure": "a calculated one, made by putting other elements into a structure from the Materials Project or the Crystallography Open Database and relaxing it with the learned potential PET-OMat"}, "values": {"sites": {"Ca": {"Vzz_1e21_V_per_m2": -3.28, "asymmetry": 0.52, "isotope": "43Ca", "quadrupole_coupling_size_MHz": 3.24, "highest_NQR_line_MHz": 0.675}, "Cu": {"Vzz_1e21_V_per_m2": -8.73, "asymmetry": 0.16, "Vzz_axis": "along c", "isotope": "63Cu", "quadrupole_coupling_size_MHz": 46.4, "highest_NQR_line_MHz": 23.3}, "P": {"Vzz_1e21_V_per_m2": -2.5, "asymmetry": 0.83}, "O1": {"Vzz_1e21_V_per_m2": 6.81, "asymmetry": 0.1, "isotope": "17O", "quadrupole_coupling_size_MHz": 4.22, "highest_NQR_line_MHz": 1.26}, "O2": {"Vzz_1e21_V_per_m2": 7.76, "asymmetry": 0.05, "isotope": "17O", "quadrupole_coupling_size_MHz": 4.81, "highest_NQR_line_MHz": 1.44}, "O3": {"Vzz_1e21_V_per_m2": 8.38, "asymmetry": 0.49, "isotope": "17O", "quadrupole_coupling_size_MHz": 5.19, "highest_NQR_line_MHz": 1.49}}}, "ground_state": {"method": "r²SCAN+U", "program": "dft", "energy_above_hull_meV_per_atom": 10, "magnetic_order": "antiferromagnetic"}, "notes_on_the_results": {"notes": ["By Löwdin's projections, Cu's d orbitals hold 9.26 electrons, and dxy + dx²−y² − (dxz + dyz)/2 − dz² is −0.65, with z along the axis of Vzz. These counts move charge from anions to cations, so they compare only between sites with like neighbours, and to about 0.03 electron. A positive imbalance makes Vzz more positive, but uneven p orbitals, which aren't counted, often outweigh it.", "Where the asymmetry is near 1, Vzz's sign and axis say little.", "The remaining notes are on the crystal's structure and ground state.", "The electrons with a U may settle in several states, and this is the lowest that a search found in this cell."]}, "run_times": {"this_property": ["r²SCAN+U single point with electric field gradients (26 atoms, 144 k-points, spin-polarised): 68 s on 16 vCPUs (AMD EPYC).", "r²SCAN+U single point (26 atoms, 144 k-points, spin-polarised): 93 s on 16 vCPUs (AMD EPYC).", "Together these used 43 vCPU-minutes."]}}